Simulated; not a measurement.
{"formula": "Ta2Co3Ge", "space_group": "P6_3/mmc", "property": "a calculation that gave no result", "of": {"calculation": "magnetocrystalline anisotropy", "settings": {"functional": "r2SCAN", "self-consistent": false}}, "method": {"name": "magnetocrystalline anisotropy, for the crystal as relaxed in r²SCAN", "program": "dft"}, "notes": ["The remaining notes are on the crystal's structure and ground state.", "r²SCAN puts the magnetic metals Cr, Fe and Co too low in energy beside many of their compounds, so one that has been made can seem unstable, most of all where that element is among its competing phases.", "r²SCAN can give a metal moments that are too large, or that the real one lacks, and can choose the wrong order."], "structure": {"cell": {"a": 4.85, "c": 7.624}, "sites": [["Ta", "4f", "1/3", "2/3", 0.0603], ["Co", "6h", 0.8287, 0.6574, 0.25], ["Ge", "2a", 0, 0, 0]], "relaxed_in": "r²SCAN", "starting_structure": "a calculated one from the Materials Project"}, "ground_state": {"method": "r²SCAN", "program": "dft", "energy_above_hull_meV_per_atom": 77, "magnetic_order": "antiferromagnetic"}, "notes_on_the_results": {"notes": ["The anisotropy is not settled, since the spins' response to spin–orbit coupling comes out unstable. An unstable response may be the method's fault, or the calculated collinear order may be no minimum."]}, "run_times": {"this_calculation": ["r²SCAN single point with force-theorem magnetic anisotropy, stopped by an error, 3 runs (24 atoms, 128 k-points, spin-polarised): 2.8 to 17 min each on 16 vCPUs (AMD EPYC), summing to 25 min."]}}